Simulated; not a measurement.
{"formula": "Tl2Ti4O9", "space_group": "C2/m", "property": "dielectric response", "method": {"name": "r²SCAN perturbation theory, at 0 K", "program": "dft"}, "notes": ["The indices and the reflectance, at normal incidence, hold well below the gap and above the vibrations, and the polarisability is by Clausius and Mossotti's relation. A single permittivity is a mean over directions, and the single index and the reflectance follow from the mean electronic permittivity. The principal indices are listed lowest first, and the birefringence is their spread.", "Tensors have x along a and y in the plane of a and b, and a Born tensor is that of the atom at its site's listed position, with a row for each direction of the field. An element's sites are numbered in the structure's order.", "The listed frequencies are harmonic, at Γ and transverse, with each degenerate set given once, and a negative one is imaginary. Stability away from Γ wasn't calculated.", "The values leave out spin–orbit coupling.", "The remaining notes are on the crystal's structure and ground state.", "In a wide-gap oxide of Ti, V, Nb, Ta, Mo or W, the gap in r²SCAN is typically 0 to 15% below the measured edge of absorption, by our tests."], "caution": "Some of these results are doubtful; see the notes after them.", "structure": {"cell": {"a": 19.281, "b": 3.764, "c": 12.091, "beta": 106.79}, "sites": [["Tl", "4i", 0.0108, 0, 0.3211], ["Tl", "4i", 0.0836, 0, 0.086], ["Ti", "4i", 0.2545, 0, 0.8326], ["Ti", "4i", 0.2961, 0, 0.6033], ["Ti", "4i", 0.3349, 0, 0.377], ["Ti", "4i", 0.371, 0, 0.1376], ["O", "4i", 0.156, 0, 0.8561], ["O", "4i", 0.1948, 0, 0.6418], ["O", "4i", 0.2314, 0, 0.4222], ["O", "4i", 0.2672, 0, 0.2006], ["O", "4i", 0.3152, 0, 0.9727], ["O", "4i", 0.3342, 0, 0.7575], ["O", "4i", 0.372, 0, 0.5376], ["O", "4i", 0.4092, 0, 0.3177], ["O", "4i", 0.4571, 0, 0.1236]], "relaxed_in": "r²SCAN", "starting_structure": "a measured one from the Crystallography Open Database"}, "values": {"static_permittivity": 37.9, "electronic_permittivity": 5.23, "ionic_permittivity": 32.7, "refractive_index": 2.29, "principal_refractive_indices": [2.224, 2.282, 2.351], "birefringence": 0.127, "reflectance_below_the_gap": 0.153, "electronic_polarisability_Å3_per_formula_unit": 29.3, "static_permittivity_tensor": [[22.7, 0, -3.7], [0, 53.6, 0], [-3.7, 0, 37.5]], "electronic_permittivity_tensor": [[5.06, 0, -0.23], [0, 5.21, 0], [-0.23, 0, 5.42]], "born_charges_e": [{"site": "Tl1", "mean": 1.93, "tensor": [[2.25, 0, 0.74], [0, 2.06, 0], [0.48, 0, 1.47]]}, {"site": "Tl2", "mean": 1.99, "tensor": [[2.09, 0, -0.12], [0, 2.04, 0], [0.32, 0, 1.85]]}, {"site": "Ti1", "mean": 5.21, "tensor": [[4.89, 0, 0.47], [0, 5.64, 0], [-0.5, 0, 5.11]]}, {"site": "Ti2", "mean": 5.22, "tensor": [[4.08, 0, -0.93], [0, 5.42, 0], [-1.5, 0, 6.15]]}, {"site": "Ti3", "mean": 5.18, "tensor": [[4.25, 0, -1.35], [0, 5.25, 0], [-1.51, 0, 6.02]]}, {"site": "Ti4", "mean": 4.95, "tensor": [[4.45, 0, -0.66], [0, 5.11, 0], [0.25, 0, 5.28]]}, {"site": "O1", "mean": -2.78, "tensor": [[-2.6, 0, 0.33], [0, -4.41, 0], [0.42, 0, -1.34]]}, {"site": "O2", "mean": -2.73, "tensor": [[-1.85, 0, 0.03], [0, -4.44, 0], [0.24, 0, -1.9]]}, {"site": "O3", "mean": -2.79, "tensor": [[-1.74, 0, 0.03], [0, -4.55, 0], [0.12, 0, -2.08]]}, {"site": "O4", "mean": -2.84, "tensor": [[-1.76, 0, -0.03], [0, -4.7, 0], [-0.01, 0, -2.05]]}, {"site": "O5", "mean": -2.67, "tensor": [[-1.87, 0, -1.01], [0, -1.33, 0], [-1.31, 0, -4.81]]}, {"site": "O6", "mean": -2.76, "tensor": [[-2.19, 0, 0.35], [0, -1.51, 0], [0.43, 0, -4.59]]}, {"site": "O7", "mean": -2.77, "tensor": [[-2.69, 0, 0.73], [0, -1.3, 0], [1.04, 0, -4.34]]}, {"site": "O8", "mean": -2.69, "tensor": [[-3.65, 0, 1.03], [0, -1.63, 0], [1.59, 0, -2.78]]}, {"site": "O9", "mean": -2.44, "tensor": [[-3.66, 0, 0.38], [0, -1.66, 0], [-0.06, 0, -1.98]]}], "infrared_active_frequencies_cm-1": [18, 31, 35, 40, 57, 70, 111, 116, 159, 188, 194, 214, 224, 226, 238, 244, 256, 261, 266, 271, 282, 292, 307, 324, 343, 371, 392, 425, 432, 463, 483, 492, 515, 555, 564, 599, 629, 641, 708, 770, 775, 904], "permittivity_that_each_adds": [0.24, 10.8, 0.32, 3.08, 1.44, 3.97, 0.08, 0.1, 0.0, 0.01, 0.33, 1.32, 0.47, 0.04, 0.56, 0.01, 0.37, 0.31, 2.05, 0.0, 1.67, 0.5, 0.22, 0.12, 0.13, 0.07, 0.29, 2.16, 0.13, 0.03, 0.29, 0.05, 0.09, 0.33, 0.01, 0.16, 0.0, 0.54, 0.08, 0.24, 0.01, 0.03], "other_optical_frequencies_cm-1": [-10, 20, 27, 44, 50, 71, 100, 114, 123, 145, 163, 179, 187, 190, 210, 211, 241, 245, 250, 257, 266, 274, 279, 286, 308, 323, 341, 363, 368, 382, 437, 442, 451, 479, 489, 519, 524, 603, 605, 640, 647, 712, 791, 826, 843], "highest_polar_longitudinal_frequency_cm-1": 922}, "ground_state": {"method": "r²SCAN", "program": "dft", "energy_above_hull_meV_per_atom": 1, "magnetic_order": "none"}, "notes_on_the_results": {"notes": ["Of the 32.7 that the ions add to the mean permittivity, 10.8 comes from the vibration at 31 cm⁻¹ (kinetic energy 45% Tl, 28% Ti and 27% O), 3.97 from that at 70 cm⁻¹ (49% Tl, 28% O and 23% Ti) and 3.08 from that at 40 cm⁻¹ (61% Tl, 21% Ti and 18% O).", "The lowest optical vibration's kinetic energy is 100% Tl, and the highest one's 81% O and 19% Ti.", "The lowest frequency is too near zero to tell whether the crystal would distort, since for such a vibration a real one under 20 cm⁻¹ can't be told from an imaginary one.", "By site, the lowest vibration's kinetic energy is 90% Tl2.", "The structure's symmetry forbids piezoelectricity."], "on_the_method": {"known_error": "In our tests against measurements, in r²SCAN, electronic permittivities over 5, in transition metals' compounds, were typically 16% too high (12 crystals), and static ones from 20 to 40 were 16% off (20, mostly measured at room temperature)."}}, "run_times": {"this_property": ["r²SCAN DFPT Γ-point phonons, permittivity and Born charges with their ground state (30 atoms, 24 k-points, further k-points of its own for the field's response): 18 min on 4 vCPUs (AMD EPYC 7R43).", "r²SCAN DFPT Γ-point phonons with their ground state (30 atoms, 120 k-points): 3.3 min on 16 vCPUs (AMD EPYC).", "Together these used 2.1 vCPU-hours."]}}